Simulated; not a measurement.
{"material": "amorphous C₃₈Si₃₈H₂₄ at 2.109 g/cm³", "nominal_atomic_percent": {"C": 38.0, "H": 24.0, "Si": 38.0}, "how_its_cells_were_made": "Learned potentials (NEPs) cooled 6 melts of about 120 atoms (starting temperature 3400 to 3600 K) at 7.4 to 32 K/ps, at the stated density. Of several coolings of each, the amorphous one of lowest energy was annealed by the learned potential PET-MAD. The amorphous ones were 5 from the NEP fitted to PBEsol. VASP, in r²SCAN+rVV10 without spin, then relaxed each glass's atoms at 0 K. Springs hindered gas molecules from forming while it was hot. The density is an input. So fast a quench leaves far more dangling bonds than a real film has, and the composition may really crystallise or unmix.", "remarks": ["Some of these results are doubtful; see the notes after them."], "cell": "Number 5 of 5. One cell's values scatter about the glass's.", "atoms_in_the_cell": {"C": 45, "H": 28, "Si": 45}, "structure": {"method": "A learned potential's quench, last relaxed in r²SCAN+rVV10 by our DFT code.", "cubic_cell_side_angstrom": 11.3, "positions_angstrom": {"C": [[10.83, 9.47, 9.23], [6.62, 0.17, 3.86], [2.99, 6.83, 10.32], [0.21, 10.9, 6.48], [4.15, 2.18, 8.4], [4.75, 10.36, 1.55], [8.08, 10.01, 7.76], [2.69, 1.36, 5.68], [7.02, 1.38, 8.96], [2.21, 4.07, 4.34], [11.13, 0.54, 0.05], [2.05, 9.7, 11.14], [2.93, 1.41, 0.17], [0.32, 8.64, 3.08], [0.63, 10.17, 5.19], [1.66, 0.54, 8.85], [8.53, 1.02, 6.01], [3.11, 4.44, 1.23], [4.28, 2.21, 2.97], [1.32, 4.51, 9.76], [10.06, 0.4, 3.25], [1.81, 0.27, 2.46], [5.48, 11.28, 6.61], [1.24, 6.02, 2.67], [8.79, 9.39, 4.7], [10.28, 8.67, 0.4], [2.1, 8.82, 7.75], [8.93, 2.64, 10.97], [0.29, 3.35, 9.77], [7.55, 9.42, 1.95], [4.74, 5.47, 3.68], [1.41, 5.18, 8.54], [10.45, 8.14, 6.55], [8.51, 10.65, 10.58], [2.69, 7.42, 4.87], [1.08, 6.59, 1.13], [5.72, 8.54, 4.2], [0.33, 2.49, 6.74], [3.64, 10.24, 4.34], [9.98, 1.02, 8.62], [3.46, 7.79, 2.01], [5.23, 2.85, 5.44], [0.31, 3.0, 1.67], [5.57, 3.14, 11.15], [7.29, 0.98, 0.94]], "H": [[8.26, 2.03, 5.68], [5.29, 6.1, 0.99], [7.97, 7.05, 3.42], [10.19, 4.74, 7.55], [0.41, 5.79, 5.5], [4.09, 6.74, 10.3], [7.52, 3.8, 1.71], [9.65, 0.05, 2.29], [5.02, 10.65, 7.4], [5.97, 3.47, 5.95], [5.47, 4.24, 11.1], [8.79, 7.51, 9.56], [9.74, 3.18, 3.79], [6.2, 4.0, 8.66], [3.49, 3.06, 8.36], [10.17, 5.03, 0.27], [7.72, 7.59, 6.55], [10.53, 7.09, 6.81], [5.08, 6.66, 6.18], [11.05, 6.74, 9.8], [8.66, 3.45, 8.27], [3.66, 6.49, 7.69], [5.0, 9.69, 0.72], [7.04, 2.83, 3.44], [5.68, 10.73, 10.38], [7.39, 9.43, 8.39], [0.5, 2.07, 4.15], [9.8, 6.67, 2.18]], "Si": [[4.67, 6.94, 4.78], [8.65, 9.43, 0.63], [9.16, 0.85, 0.24], [1.58, 5.84, 4.58], [8.67, 2.25, 9.14], [7.22, 0.33, 7.29], [5.72, 2.72, 9.26], [6.51, 10.97, 2.04], [4.14, 3.81, 4.16], [2.12, 5.41, 11.23], [1.45, 0.86, 7.04], [4.22, 5.91, 2.02], [0.26, 9.31, 7.56], [3.03, 10.99, 1.02], [0.2, 1.38, 9.64], [1.52, 2.75, 5.36], [2.38, 9.16, 5.57], [0.09, 3.96, 7.94], [0.18, 10.0, 10.96], [2.52, 10.13, 9.24], [2.0, 7.66, 3.13], [10.66, 8.81, 4.77], [4.4, 9.13, 2.93], [1.18, 1.42, 1.07], [9.38, 10.57, 8.99], [1.67, 4.27, 2.45], [2.47, 6.87, 8.48], [7.53, 8.47, 3.54], [10.26, 1.06, 6.79], [8.64, 8.76, 6.46], [10.5, 3.6, 0.04], [0.46, 10.59, 3.37], [10.9, 7.54, 1.7], [10.17, 7.92, 9.98], [2.48, 7.95, 0.44], [3.09, 0.69, 3.83], [8.5, 11.24, 4.43], [6.92, 0.24, 10.47], [10.64, 2.22, 3.11], [5.94, 1.95, 3.89], [7.26, 2.8, 0.64], [4.04, 2.74, 1.05], [3.25, 1.04, 9.61], [5.45, 10.33, 4.93], [4.4, 1.6, 6.55]]}}, "density": {"method": "It's an input.", "g_per_cm3": 2.11}, "pressure": {"method": "The static pressure at that density, in r²SCAN+rVV10 by our DFT code.", "known_error": "It was within 1.5 GPa of VASP's in 19 films. It depends on the quench, and isn't a prediction of a deposited film's stress.", "gpa": -5.4}, "thermal_conductivity": {"method": "Calculated by the harmonic theory of Allen and Feldman, in r²SCAN+rVV10 without spin, by our plane-wave PAW DFT code. That relaxed the cell's atoms again at its volume, to 0.003 eV/Å, and found its force constants by perturbation theory, at 500 eV and the k-point (¼, ¼, ¼). They were interpolated to 4×4×4 wavevectors, with the long-ranged forces of the Born charges. A mode's diffusivity sums its couplings to the others by the heat flux, and we gave that sum's delta function a Gaussian's standard deviation of 1.8 meV, which is four spacings of the lower half of the modes. The modes have Bose–Einstein statistics, and the structure is frozen at every temperature. Anharmonicity, the long free paths of sound waves, any electrons' heat and a film's interfaces are left out.", "known_error": "It failed its check, and can read far too low. For 17 films of silicon nitride, silicon and carbon at room temperature, it gave a median 0.7 of the measured value, and 0.4 to 1.0 for eight in ten. It told them apart no better than one constant does. Hydrogenated silicon came out at a third of the measured value, and a bulk diamond-like carbon at under a tenth. Three carbon films read 0.8 to 1.5 at room temperature, and 0.4 to 0.9 at 100 K.", "cautions": ["Some of these results are doubtful; see the notes after them."], "at_300_k_w_per_m_k": 0.824, "along_x_y_and_z_at_300_k_w_per_m_k": [0.786, 0.694, 0.992], "by_temperature_w_per_m_k": {"100 K": 0.338, "150 K": 0.52, "200 K": 0.654, "250 K": 0.752, "300 K": 0.824, "400 K": 0.918, "500 K": 0.973, "600 K": 1.01}, "notes_on_the_results": {"cautions": ["In this cell, halving or doubling the Gaussian changes the value at 100 K by 20%."]}}, "dielectric_response": {"method": "Perturbation theory in r²SCAN+rVV10 by our DFT code, on a shifted 2×2×2 mesh, with the ions' part from the harmonic modes at Γ. One soft mode can dominate that part in a cell.", "known_error": "These weren't checked against measurements, and defect levels in a quenched cell's gap can inflate them. In 16 cells the electronic constant was a median 7% above that of a method in VASP, and the static one 11%.", "electronic_dielectric_constant": 5.31, "static_dielectric_constant": 7.78, "mean_born_charges_e": {"C": -2.12, "H": -0.32, "Si": 2.33}}, "notes_on_the_results": {"remarks": ["1 of the 6 melts ended with crystallites or stacked layers, and is left out."]}, "run_times": ["r²SCAN+rVV10 relaxation, perturbation theory with a field and Allen–Feldman sums in our DFT code (118 atoms): 618 s on 16 vCPUs (AMD EPYC)."]}